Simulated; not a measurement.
{"series": "A radical breaks one of a surface atom's bonds (the etchant: Cl; the atom's end groups: Cl; the atom's bonds to the solid: 3; the atom that the radical attacks: the reacting one; the kind of bond: one to the solid)", "what_changes": "the surface and its site, and where an atom has unlike bonds the one that breaks", "about": "These values are gathered from the members' own records, and the series may have further members that aren't given here. A pair of members is compared in the methods that have both. The methods disagree on it if two put it in opposite orders, each by more than any stated margin, and it's otherwise too close to tell if one is within that margin. Signs are counted likewise. A percentage is null where the mean size is within the margin. Agreement between methods doesn't show that they're right.", "quantities": [{"quantity": "the reaction energy, in eV", "methods_and_checks": [{"for": ["Si₀.₅Ge₀.₅(100)-(2×1), with one Cl on each dimer atom; site 3; (*Ge)₂(*SiCl)GeCl; bond to *Ge (a back bond)"], "about": "Plane-wave PAW DFT on slabs in VASP 6.6.1, with no zero-point terms. A learned potential proposed the structures, r²SCAN+rVV10 converged them, and any other method is a single point on those. For five abstractions of H from silanes and germane by H or Br atoms in the gas, whose measured activation energies are 0.03 to 0.22 eV, r²SCAN+rVV10 and HSE06-D3(BJ) gave no barrier, and CCSD(T) on r²SCAN+rVV10's paths was 67% too low, so all missed our mark. The highest step of one atom's removal didn't predict the measured activation energies of eight whole etches of Si and SiO₂, and missed our mark. Three of those, all by halogens or their atoms, had a stage for which no path to a stable product was found, and the other five were off by 0.8 eV on average (about 80%). These checks, and any counts of repeated searches, are from calculations in our DFT code, another code. The quickest 26 of 28 steps that were searched afresh in both codes had the same sort of outcome, though in one a search found only a part of the path. Their r²SCAN+rVV10 barriers and other energies differed by a mean 0.018 eV (under 2%), and by at most 0.05 eV but for two reaction energies (0.13 and 0.28 eV), whose searches probably found different products. The other 2 weren't compared. RPBE has no dispersion term, so can put a state that dispersion binds, as it does a large adsorbed molecule, far too high. The methods' agreement is therefore also counted without it. A value “on a cluster” is a hybrid's on the slab, corrected to the named method on a cluster that is cut from it, and so isn't independent of that hybrid's."}, {"for": ["Si₀.₅Ge₀.₅(100)-(2×1), with one Cl on each dimer atom; site 5; (*Ge)(*Si)(*SiCl)GeCl; bond to *SiCl (a dimer bond)"], "about": "Plane-wave PAW DFT on slabs in VASP 6.6.1, with no zero-point terms. A learned potential proposed the structures, r²SCAN+rVV10 converged them, and any other method is a single point on those. For five abstractions of H from silanes and germane by H or Br atoms in the gas, whose measured activation energies are 0.03 to 0.22 eV, r²SCAN+rVV10 and HSE06-D3(BJ) gave no barrier, and CCSD(T) on r²SCAN+rVV10's paths was 67% too low, so all missed our mark. The highest step of one atom's removal didn't predict the measured activation energies of eight whole etches of Si and SiO₂, and missed our mark. Three of those, all by halogens or their atoms, had a stage for which no path to a stable product was found, and the other five were off by 0.8 eV on average (about 80%). These checks, and any counts of repeated searches, are from calculations in our DFT code, another code. The quickest 26 of 28 steps that were searched afresh in both codes had the same sort of outcome, though in one a search found only a part of the path. Their r²SCAN+rVV10 barriers and other energies differed by a mean 0.018 eV (under 2%), and by at most 0.05 eV but for two reaction energies (0.13 and 0.28 eV), whose searches probably found different products. The other 2 weren't compared. RPBE has no dispersion term, so can put a state that dispersion binds, as it does a large adsorbed molecule, far too high. The methods' agreement is therefore also counted without it."}], "members": [{"member": "Si₀.₅Ge₀.₅(100)-(2×1), with one Cl on each dimer atom; site 3; (*Ge)₂(*SiCl)GeCl; bond to *Ge (a back bond)", "note": "Its own record lists a doubt. It's to the lowest product found, which is at another bond or site than the path. The path's own is -1.30 eV in r²SCAN+rVV10.", "r²SCAN+rVV10": -1.45, "HSE06-D3(BJ)": -1.36, "rev-vdW-DF2": -1.57, "RPBE": -0.84}, {"member": "Si₀.₅Ge₀.₅(100)-(2×1), with one Cl on each dimer atom; site 5; (*Ge)(*Si)(*SiCl)GeCl; bond to *SiCl (a dimer bond)", "note": "Its own record lists a doubt. It's to the lowest product found.", "r²SCAN+rVV10": -1.44, "HSE06-D3(BJ)": -1.42, "rev-vdW-DF2": -1.47, "RPBE": -0.62}], "agreement": {"margin": 0.03, "all methods but RPBE": {"on_each_member's_sign": {"agree": 2, "disagree": 0}, "on_each_pair's_order": {"agree": 0, "disagree": 1}}, "all methods": {"on_each_member's_sign": {"agree": 2, "disagree": 0}, "on_each_pair's_order": {"agree": 0, "disagree": 1}}, "HSE06-D3(BJ) against r²SCAN+rVV10": {"on_each_member's_sign": {"agree": 2, "disagree": 0}, "on_each_pair's_order": {"agree": 0, "disagree": 0, "too_close_to_tell": 1}, "mean_difference": 0.055, "mean_absolute_difference_as_percent_of_the_mean_size": 3.8, "mean_absolute_difference_in_changes_between_members_as_percent_of_their_mean_size": null}, "rev-vdW-DF2 against r²SCAN+rVV10": {"on_each_member's_sign": {"agree": 2, "disagree": 0}, "on_each_pair's_order": {"agree": 0, "disagree": 0, "too_close_to_tell": 1}, "mean_difference": -0.075, "mean_absolute_difference_as_percent_of_the_mean_size": 5.2, "mean_absolute_difference_in_changes_between_members_as_percent_of_their_mean_size": null}, "RPBE against r²SCAN+rVV10": {"on_each_member's_sign": {"agree": 2, "disagree": 0}, "on_each_pair's_order": {"agree": 0, "disagree": 0, "too_close_to_tell": 1}, "mean_difference": 0.715, "mean_absolute_difference_as_percent_of_the_mean_size": 49.5, "mean_absolute_difference_in_changes_between_members_as_percent_of_their_mean_size": null}}}]}